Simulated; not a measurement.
{"formula": "V7S8", "space_group": "C2", "property": "band gap", "method": {"name": "HSE06, without phonons or spin–orbit coupling", "program": "dft", "known_error": "In our tests on 44 magnetic insulators of 3d metals, HSE06 missed the measured gap, mostly an edge of absorption, by 0.7 eV on average, and was usually too wide."}, "notes": ["Whether the gap is direct is judged in the zone of the magnetic cell, which is twice as large as the crystal's primitive cell and folds its bands.", "HSE06 can open a false gap in a magnetic chalcogenide, pnictide or intermetallic compound of V, Cr, Fe, Co or Ni that is really a metal, or make a real gap far too wide: in one of our tests three times the measured one.", "The remaining notes are on the crystal's structure and ground state.", "A non-collinear magnetic order, of which none was calculated, may be lower.", "Without a U, r²SCAN can turn an insulating sulfide or selenide with moments into a metal, as r²SCAN did GaV₄S₈ in our tests, though most such metals had no gap in HSE06 either.", "r²SCAN can give a metal moments that are too large, or that the real one lacks, and can choose the wrong order.", "r²SCAN's large moments on V made several metals' volumes over 5% too large in our tests."], "caution": "The crystal's structure or ground state is in some doubt; see the notes after the results.", "structure": {"cell": {"a": 12.116, "b": 6.899, "c": 5.788, "beta": 90.14}, "sites": [["V", "2a", 0, 0, 0], ["V", "2a", 0, 0.4892, 0], ["V", "2b", 0, 0.9896, 0.5], ["V", "4c", 0.2464, 0.7619, 0.5017], ["V", "4c", 0.2498, 0.2622, 0.9974], ["S", "4c", 0.0829, 0.7454, 0.7588], ["S", "4c", 0.0841, 0.2491, 0.7467], ["S", "4c", 0.1648, 0.0123, 0.2518], ["S", "4c", 0.1646, 0.5093, 0.2461]], "relaxed_in": "r²SCAN", "starting_structure": "a calculated one from the Alexandria database"}, "values": {"band_gap_eV": 0.83, "gap_type": "indirect", "least_direct_gap_eV": 1.07}, "ground_state": {"method": "r²SCAN", "program": "dft", "energy_above_hull_meV_per_atom": 23, "band_gap_eV": 0.0, "magnetic_order": "antiferromagnetic", "kind_of_order_is_decided_in_this_method": false}, "notes_on_the_results": {"notes": ["The structure was relaxed as a metal's, since r²SCAN leaves it no gap.", "The remaining notes are on the crystal's structure and ground state.", "The crystal's relaxation began in space group P-3m1 with 15 atoms in the primitive cell, and didn't keep that symmetry.", "Another structure of this formula, one from the Materials Project in space group C2/m, lies 9 meV per atom below the crystal.", "The magnetic order is undecided, since the lowest states are too close to rank with confidence.", "The ground state's Fermi level lies about 0.3 eV below a gap of about 0.8 eV, with 4 holes between them for every 30 atoms."]}, "run_times": {"this_property": ["HSE06 single point with band energies, 2 runs (30 atoms, 36 k-points, bands at 11 k-points, spin-polarised): 4.5 to 4.8 min each on 32 vCPUs (AMD EPYC).", "PBEsol+U single point, 6 runs (30 atoms, 8 k-points, spin-polarised): 24 to 38 s each on 4 vCPUs (AMD EPYC), summing to 3.2 min.", "PBEsol+U search for the lowest filling of the orbitals (30 atoms, 8 k-points, spin-polarised, light settings): 5.8 min on 4 vCPUs (AMD EPYC).", "Together these used 5.6 vCPU-hours."]}}